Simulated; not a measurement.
{"material": "amorphous SiO₂/largely crystalline HfO₂ with an oxide layer of 50% Mo and 50% P", "family": "dipole layers between amorphous silica and largely crystalline hafnia", "design": {"dopant": "Mo", "codopant": "P", "share": 50}, "added_cations_1e14_per_cm2": {"Mo": 3.63, "P": 3.63}, "method": "Learned potentials made this structure. NEP89 quenched the two films, and PET-MAD relaxed them, and then, with every mass set to 25 u, melted the middle of the stack at 5000 K, held it at 3200 K for 4.5 ps, cooled it to 1400 K in 9 ps and then to 100 K, and relaxed it. r²SCAN at 500 eV (PAW, Γ point, dipole correction) then relaxed it for up to 12 steps, towards 0.12 eV/Å. Atoms tagged 0 stayed where the potentials put them, and those tagged 2 moved as one body. The undoped stacks' and crystalline oxides' values were calculated beforehand in the DFT code, with the same PAW files. A threshold shift is the vacuum step of a blank, which is the same stack with a layer of HfO₂, less this stack's. In trials with P alone, no chain of bonds joined the silica to the hafnia in 3 of 16 cells. The shift of such a cell is that of two separate faces with the oxide between them, and not of a bonded gate stack.", "check_against_measurements": "This method missed its check: for six elements, differences between mean shifts were 0.32 V off, where 0.25 was allowed and predicting no change gives 0.44. That supports a large change's direction, and not its size. The other quantities are unchecked. No measured shift was compared for Mo. No measured shift was compared for P.", "limits": "There is no silicon channel, gate metal or fixed charge, and the layer was put at the interface by hand. The potentials have no explicit long-range electrostatics. PET-MAD's energies favour large dipoles more than r²SCAN's do, so it probably exaggerates differences between layers. The slab's free faces can set its gap. The melt's height is fixed by an assumed volume for each oxide, which the added thickness mostly repeats.", "note": "This is one small glass. Its step scatters from glass to glass by 0.6 to 1.2 V, depending on the layer, so only the mean of many is a prediction. A state's shares are as the DFT code divides it among the atoms, and another division would give other shares.", "zero_of_the_shifts": "The blank only adds HfO₂ to HfO₂, which should shift nothing, yet its vacuum step lies 0.26 ± 0.05 V from that of the stack with no layer, for an unknown cause. So the zero of these shifts is unsure by about that much, and those from the blank were mostly more negative than the measured ones.", "threshold_shift_of_all_cells_V": {"mean": -0.335, "standard_error": 0.084, "cells": 124, "mean_from_the_stack_with_no_layer": -0.061}, "r2SCAN": {"vacuum_step_hafnia_less_silica_eV": -1.456, "slab_gap_eV": 2.478, "highest_filled_state_shares": {"O": 0.95, "Si": 0.0, "Hf": 0.05, "Mo": 0.0, "P": 0.0}, "lowest_empty_state_shares": {"O": 0.36, "Si": 0.01, "Hf": 0.05, "Mo": 0.57, "P": 0.0}, "threshold_shift_V": -0.189, "largest_force_left_eV_per_angstrom": 0.055, "dopants": {"Mo": {"effective_coordination_number": 3.82, "oxygen_bond_angstrom": 1.781, "share_of_its_oxygens_on_Si": 0.12, "share_of_its_oxygens_on_Hf": 0.35}, "P": {"effective_coordination_number": 3.94, "oxygen_bond_angstrom": 1.535, "share_of_its_oxygens_on_Si": 0.0, "share_of_its_oxygens_on_Hf": 0.67}}, "Si_O_Si_bridges": 47, "oxygens_on_one_Si": 2, "O_O_bonds": 0}, "structure_from_the_learned_potentials": {"cell_angstrom": [10.5, 10.5, 31.0], "elements": "O O O O O O Si Si Si O O O Si O Si Si Si Si O O O O O Si O O O Si O O Si O O O Si O O O Si O O Si O O O O O Si Si O Si O O O O O Si O O Si O Si O Si Si Si O O Si O O O O Hf Hf O Hf Hf O O Hf O O O Hf O O O O O O O Hf O Hf O O O O O Hf Hf O O O Hf Hf Hf O Hf O Hf O O O Hf O Hf O O O O O Hf O O O O O Hf O O Hf O Hf O O O Hf O O Hf Hf O O Mo O O P O O Mo O Mo Mo O O O O P O P O O O O O O O P O O O O", "tags": "110011000000110100011000011101011011011011000001000010111000010101010111122221121222212121222121212221222112111121121212212111122212111111112212111111111111111111111111111111", "positions_angstrom": [[0.857, 5.356, 12.34], [3.001, 5.515, 10.742], [2.245, 6.961, 6.123], [9.739, 0.756, 5.337], [0.206, 1.092, 11.029], [6.961, 10.172, 10.363], [4.377, 3.445, 6.905], [8.325, 4.834, 6.685], [2.793, 5.748, 7.052], [3.972, 4.904, 6.272], [1.731, 2.239, 8.975], [9.006, 8.667, 5.664], [3.746, 0.901, 11.72], [3.461, 9.951, 12.414], [6.05, 4.673, 8.913], [7.615, 0.22, 11.748], [5.438, 9.182, 6.741], [8.047, 7.608, 6.461], [8.058, 1.578, 7.107], [2.502, 1.894, 11.416], [3.515, 8.026, 10.578], [2.16, 9.079, 7.874], [0.265, 2.458, 6.913], [9.608, 6.411, 8.696], [4.755, 3.789, 8.465], [6.998, 3.906, 10.004], [2.74, 7.14, 12.835], [0.041, 10.015, 11.331], [3.973, 8.956, 6.066], [8.774, 4.252, 11.983], [6.451, 1.424, 6.985], [7.64, 1.864, 11.686], [3.445, 4.463, 12.995], [10.213, 9.863, 7.544], [10.163, 4.823, 11.329], [0.421, 3.606, 10.597], [1.187, 9.284, 5.466], [5.434, 6.019, 9.676], [4.746, 3.462, 13.147], [9.506, 5.06, 7.798], [9.665, 5.959, 10.258], [2.49, 5.6, 12.285], [5.422, 9.258, 8.384], [1.712, 4.614, 7.523], [3.032, 2.526, 6.791], [6.487, 8.022, 6.334], [5.645, 2.652, 6.273], [3.876, 6.565, 9.866], [9.346, 2.083, 6.247], [3.34, 6.514, 8.364], [2.411, 8.58, 6.338], [6.914, 4.845, 7.532], [4.633, 9.063, 14.592], [8.411, 7.38, 8.07], [0.125, 9.359, 9.895], [9.059, 9.979, 11.966], [1.219, 2.22, 10.498], [0.404, 7.352, 8.467], [8.251, 6.157, 5.748], [1.647, 2.975, 7.546], [6.047, 0.08, 6.181], [2.736, 8.549, 11.976], [5.942, 1.275, 8.518], [7.39, 3.479, 11.537], [10.173, 9.781, 5.923], [5.675, 10.484, 9.435], [8.738, 3.546, 5.763], [4.43, 0.462, 10.331], [0.667, 8.96, 8.488], [6.13, 3.979, 12.461], [1.178, 9.1, 12.056], [4.605, 1.913, 12.646], [2.866, 6.925, 21.061], [1.992, 4.402, 24.131], [8.989, 4.396, 24.137], [0.24, 0.261, 23.839], [0.245, 6.986, 25.232], [7.201, 9.556, 21.203], [5.379, 9.801, 22.053], [7.243, 5.511, 23.852], [7.843, 8.899, 17.882], [7.243, 0.262, 23.846], [5.494, 5.842, 25.663], [0.224, 2.982, 23.648], [3.741, 1.733, 25.232], [5.141, 5.867, 19.44], [1.99, 0.593, 25.649], [3.243, 4.162, 19.698], [5.489, 3.03, 25.617], [1.903, 9.298, 22.004], [2.0, 8.286, 25.595], [3.759, 8.235, 23.644], [0.236, 1.734, 25.231], [6.691, 10.163, 12.947], [3.75, 6.988, 25.232], [10.412, 6.444, 20.752], [8.996, 8.283, 25.609], [3.246, 1.031, 15.687], [1.996, 5.846, 25.655], [1.984, 3.032, 25.598], [5.495, 9.648, 24.128], [0.13, 8.384, 21.399], [8.992, 0.588, 25.657], [3.744, 0.262, 23.837], [5.5, 8.284, 25.607], [7.047, 2.968, 21.544], [6.787, 1.384, 19.008], [5.495, 4.397, 24.14], [10.28, 1.095, 20.525], [3.805, 3.054, 21.34], [1.991, 4.282, 22.005], [4.04, 4.981, 17.963], [5.486, 0.587, 25.655], [7.759, 3.219, 19.6], [5.464, 4.111, 22.067], [7.239, 1.734, 25.239], [3.521, 9.54, 19.668], [8.991, 9.647, 24.13], [7.481, 1.028, 21.108], [8.998, 5.84, 25.661], [3.749, 2.983, 23.651], [9.057, 9.042, 19.756], [3.747, 5.51, 23.847], [10.177, 0.038, 18.909], [7.957, 3.087, 16.405], [6.561, 9.876, 19.293], [8.897, 5.112, 17.974], [8.982, 3.031, 25.615], [7.237, 2.981, 23.654], [1.993, 9.652, 24.124], [9.034, 9.331, 22.107], [0.241, 5.508, 23.846], [3.764, 8.607, 21.523], [6.029, 4.85, 17.184], [0.559, 2.569, 21.551], [8.961, 3.864, 21.882], [1.081, 8.836, 19.535], [6.542, 9.343, 16.486], [1.775, 5.472, 20.38], [5.358, 2.191, 20.395], [0.239, 8.233, 23.646], [7.247, 6.988, 25.239], [9.071, 4.794, 20.017], [7.249, 8.232, 23.649], [1.718, 0.243, 18.236], [4.513, 2.056, 16.045], [9.924, 9.118, 17.268], [2.056, 6.094, 18.328], [8.089, 6.988, 14.896], [5.842, 0.938, 15.097], [9.494, 7.301, 14.307], [6.165, 9.698, 14.707], [8.206, 7.28, 16.415], [10.14, 8.835, 15.425], [7.717, 4.719, 16.679], [5.85, 7.726, 20.91], [5.455, 1.619, 17.569], [7.906, 5.416, 14.895], [8.797, 9.808, 14.951], [6.338, 6.633, 19.947], [7.076, 7.252, 18.761], [2.233, 7.028, 17.064], [1.044, 7.156, 16.19], [0.979, 9.656, 14.852], [2.665, 8.477, 17.602], [0.368, 3.883, 19.971], [7.362, 5.758, 20.68], [3.572, 3.375, 16.979], [8.462, 0.617, 18.084], [2.3, 9.458, 18.787], [2.325, 1.754, 21.444], [3.526, 6.408, 16.525], [6.957, 7.705, 14.232], [4.966, 3.361, 14.755]]}, "structure_after_r2SCAN": {"cell_angstrom": [10.5, 10.5, 31.0], "elements": "O O O O O O Si Si Si O O O Si O Si Si Si Si O O O O O Si O O O Si O O Si O O O Si O O O Si O O Si O O O O O Si Si O Si O O O O O Si O O Si O Si O Si Si Si O O Si O O O O Hf Hf O Hf Hf O O Hf O O O Hf O O O O O O O Hf O Hf O O O O O Hf Hf O O O Hf Hf Hf O Hf O Hf O O O Hf O Hf O O O O O Hf O O O O O Hf O O Hf O Hf O O O Hf O O Hf Hf O O Mo O O P O O Mo O Mo Mo O O O O P O P O O O O O O O P O O O O", "tags": "110011000000110100011000011101011011011011000001000010111000010101010111122221121222212121222121212221222112111121121212212111122212111111112212111111111111111111111111111111", "positions_angstrom": [[0.878, 5.392, 12.356], [3.003, 5.529, 10.748], [2.245, 6.961, 6.123], [9.739, 0.756, 5.337], [0.298, 1.105, 11.102], [6.989, 10.158, 10.39], [4.377, 3.445, 6.905], [8.325, 4.834, 6.685], [2.793, 5.748, 7.052], [3.972, 4.904, 6.272], [1.731, 2.239, 8.975], [9.006, 8.667, 5.664], [3.808, 0.901, 11.788], [3.525, 9.935, 12.47], [6.05, 4.673, 8.913], [7.685, 0.26, 11.734], [5.438, 9.182, 6.741], [8.047, 7.608, 6.461], [8.058, 1.578, 7.107], [2.601, 1.911, 11.397], [3.525, 8.033, 10.589], [2.16, 9.079, 7.874], [0.265, 2.458, 6.913], [9.608, 6.411, 8.696], [4.755, 3.789, 8.465], [7.018, 3.926, 9.996], [2.801, 7.139, 12.858], [0.112, 10.028, 11.365], [3.973, 8.956, 6.066], [8.801, 4.269, 11.979], [6.451, 1.424, 6.985], [7.712, 1.892, 11.616], [3.469, 4.463, 12.995], [10.213, 9.863, 7.544], [10.199, 4.831, 11.338], [0.486, 3.612, 10.645], [1.187, 9.284, 5.466], [5.434, 6.017, 9.68], [4.776, 3.478, 13.193], [9.506, 5.06, 7.798], [9.696, 5.953, 10.255], [2.517, 5.608, 12.295], [5.422, 9.258, 8.384], [1.712, 4.614, 7.523], [3.032, 2.526, 6.791], [6.487, 8.022, 6.334], [5.645, 2.652, 6.273], [3.881, 6.57, 9.864], [9.346, 2.083, 6.247], [3.34, 6.514, 8.364], [2.411, 8.58, 6.338], [6.914, 4.845, 7.532], [4.964, 9.402, 14.943], [8.411, 7.38, 8.07], [0.266, 9.4, 9.922], [9.106, 9.982, 11.933], [1.288, 2.229, 10.52], [0.404, 7.352, 8.467], [8.251, 6.157, 5.748], [1.647, 2.975, 7.546], [6.047, 0.08, 6.181], [2.778, 8.55, 12.005], [5.942, 1.275, 8.518], [7.423, 3.499, 11.52], [10.173, 9.781, 5.923], [5.707, 10.479, 9.445], [8.738, 3.546, 5.763], [4.516, 0.463, 10.409], [0.667, 8.96, 8.488], [6.153, 3.947, 12.455], [1.218, 9.108, 12.138], [4.607, 1.901, 12.79], [3.247, 7.11, 21.388], [2.276, 4.565, 24.525], [9.273, 4.559, 24.531], [0.524, 0.424, 24.233], [0.529, 7.149, 25.626], [7.487, 9.794, 21.507], [5.697, 9.985, 22.444], [7.527, 5.674, 24.246], [8.145, 9.202, 18.184], [7.527, 0.425, 24.24], [5.778, 6.005, 26.057], [0.508, 3.145, 24.042], [4.025, 1.896, 25.626], [5.602, 5.909, 19.85], [2.274, 0.756, 26.043], [3.559, 4.374, 20.043], [5.773, 3.193, 26.011], [2.191, 9.46, 22.409], [2.284, 8.449, 25.989], [4.043, 8.398, 24.038], [0.52, 1.897, 25.625], [6.83, 10.347, 13.049], [4.034, 7.151, 25.626], [10.765, 6.677, 21.134], [9.28, 8.446, 26.003], [3.68, 1.226, 16.133], [2.28, 6.009, 26.049], [2.268, 3.195, 25.992], [5.779, 9.81, 24.522], [0.425, 8.594, 21.795], [9.276, 0.751, 26.051], [4.028, 0.425, 24.231], [5.784, 8.447, 26.001], [7.355, 3.15, 21.948], [7.09, 1.686, 19.33], [5.779, 4.56, 24.534], [10.577, 1.294, 20.949], [4.11, 3.269, 21.689], [2.303, 4.501, 22.384], [4.406, 5.229, 18.334], [5.77, 0.75, 26.049], [8.028, 3.513, 20.018], [5.767, 4.29, 22.451], [7.523, 1.897, 25.633], [3.798, 9.847, 20.141], [9.275, 9.81, 24.524], [7.773, 1.244, 21.478], [9.282, 6.003, 26.055], [4.033, 3.146, 24.045], [9.321, 9.29, 20.042], [4.031, 5.673, 24.241], [10.481, 0.303, 19.284], [8.419, 3.573, 16.617], [6.856, 10.18, 19.577], [9.154, 5.466, 18.396], [9.266, 3.194, 26.009], [7.521, 3.144, 24.048], [2.277, 9.814, 24.518], [9.293, 9.498, 22.464], [0.525, 5.671, 24.24], [4.073, 8.802, 21.921], [6.361, 5.141, 17.43], [0.859, 2.792, 21.934], [9.227, 4.102, 22.282], [1.37, 9.084, 19.924], [7.142, 9.803, 16.616], [2.097, 5.682, 20.748], [5.65, 2.404, 20.727], [0.523, 8.396, 24.04], [7.531, 7.15, 25.633], [9.371, 5.042, 20.399], [7.533, 8.395, 24.043], [2.032, 0.502, 18.648], [4.88, 2.366, 16.284], [10.201, 9.494, 17.509], [2.429, 6.333, 18.719], [8.487, 7.344, 15.213], [6.206, 1.289, 15.234], [9.938, 7.648, 14.764], [6.498, 10.043, 14.885], [8.438, 7.491, 16.764], [10.669, 9.24, 15.702], [8.072, 5.169, 16.977], [6.077, 7.986, 21.164], [5.982, 2.035, 17.737], [8.249, 5.801, 15.115], [9.528, 10.294, 15.002], [6.665, 6.915, 20.232], [7.194, 7.587, 18.969], [2.626, 7.312, 17.494], [1.441, 7.458, 16.63], [1.648, 9.879, 15.25], [3.06, 8.738, 18.084], [0.661, 4.108, 20.359], [7.838, 6.275, 20.982], [3.966, 3.665, 17.269], [8.81, 0.979, 18.491], [2.607, 9.727, 19.228], [2.616, 1.988, 21.804], [3.936, 6.722, 16.959], [7.46, 8.163, 14.494], [5.011, 3.524, 14.809]]}, "run_times": ["melt and quench of 2 cells with the learned potential PET-MAD, 64 runs (174 atoms): 2,265 to 5,448 s each on 4 vCPUs (AMD EPYC, Intel Xeon).", "r²SCAN relaxation, 127 runs (174 atoms): 117 to 1,138 s each on 16 vCPUs (AMD EPYC, Intel Xeon).", "HSE06 single point, 4 runs (174 atoms): 547 to 857 s each on 16 vCPUs (AMD EPYC)."]}